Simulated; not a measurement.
{"formula": "TiCo2Cu", "space_group": "Fm-3m", "property": "Bader charges", "method": {"name": "r²SCAN, with Bader's analysis of the density", "program": "our DFT code", "known_error": "In our tests on over 100 crystals, our DFT code's and VASP's mean charges of an element differed by 0.01 e in the median, and by about 0.3 e at most, in perchlorates, where our DFT code's match a calculation with all the electrons."}, "notes": ["A Bader charge is not an oxidation state: in a salt it's usually smaller, and in an alloy it also counts how the atoms share the space.", "Our own script averages the atoms' charges, and gives any maximum of the density on a bond between two like atoms of a non-metal or metalloid to those atoms.", "Electrons between the atoms, as in an electride, count as an atom's unless the density has a maximum there.", "The remaining notes are on the crystal's structure and ground state.", "r²SCAN puts the magnetic metals Cr, Fe and Co too low in energy beside many of their compounds, so one that has been made can seem unstable, most of all where that element is among its competing phases.", "r²SCAN can give a metal moments that are too large, or that the real one lacks, and can choose the wrong order."], "caution": "The crystal's structure or ground state is in some doubt; see the notes after the results.", "structure": {"cell": {"a": 5.791}, "sites": [["Ti", "4a", 0, 0, 0], ["Co", "8c", 0.25, 0.25, 0.25], ["Cu", "4b", 0.5, 0.5, 0.5]], "relaxed_in": "r²SCAN", "starting_structure": "a calculated one from the Alexandria database"}, "values": {"mean_charges_e": {"Ti": 1.35, "Co": -0.5, "Cu": -0.34}, "mean_basin_volumes_Å3": {"Ti": 9.4, "Co": 13.4, "Cu": 12.4}}, "ground_state": {"method": "r²SCAN", "program": "our DFT code", "energy_above_hull_meV_per_atom": 118, "magnetic_order": "antiferromagnetic"}, "notes_on_the_results": {"notes": ["The remaining notes are on the crystal's structure and ground state.", "Another structure of this formula, one from Alexandria in space group P4/mmm, lies 33 meV per atom below the crystal.", "In its magnetic order, a distortion strains the crystal by up to 2.9%, which is averaged out in the structure that is given."]}, "run_times": {"this_property": ["Our DFT code, r²SCAN single point with Bader charges (8 atoms, 864 k-points, spin-polarised): 2.4 min on 4 vCPUs (Intel Xeon)."]}}